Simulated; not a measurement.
{"formula": "BaIr2Zn", "space_group": "R-3m", "property": "relaxed structure and formation energy", "method": {"name": "r²SCAN", "program": "dft", "known_error": "On alloys and other crystals with few anions or none in our tests, it missed measured formation enthalpies by 0.05 eV per atom and volumes by 1.5% on average. Its competing phases and elements may have used any of our builds. Put on one zero, their energies agreed within 0.13 meV per atom in nine of ten, but about one magnetic run in fifty ended in another state."}, "notes": ["A learned potential took the relaxation's first steps, and DFT finished it. No distortion of lower symmetry was looked for, except any that an order of spins or orbitals brings, so the crystal may be unstable against one.", "The values with spin–orbit coupling rest on a further run, with no atom moved. All the others leave it out.", "The hull is built from a list of measured and predicted phases of these elements, in the same method. Most of those were relaxed by a learned potential and then loosely by DFT, which in a few left the potential's cell as it was.", "In our tests the cohesive energies of 22 transition metals missed by 0.4 eV per atom on average, and a compound carries its elements' errors in proportion.", "The states at the Fermi level are averaged over about 0.1 eV.", "The formation energy is relative to bcc Ba, fcc Ir and hcp Zn."], "caution": "Some of these results are doubtful; see the notes after them.", "structure": {"cell": {"a": 4.447, "c": 16.882}, "sites": [["Ba", "3a", 0, 0, 0], ["Ir", "6c", 0, 0, 0.1753], ["Zn", "3b", 0, 0, 0.5]], "relaxed_in": "r²SCAN", "before_relaxation": {"source": "a calculated one from the Alexandria database", "space_group": "R-3m", "cell": {"a": 4.486, "c": 17.147}, "sites": [["Ba", "3a", 0, 0, 0], ["Ir", "6c", 0, 0, 0.1761], ["Zn", "3b", 0, 0, 0.5]]}}, "values": {"formation_energy_eV_per_atom": -0.324, "energy_above_hull_meV_per_atom": 37, "cohesive_energy_eV_per_atom": 4.76, "band_gap_eV": 0.0, "states_at_fermi_level_per_eV_per_atom": 0.67, "unenhanced_sommerfeld_coefficient_mJ_per_K2_per_mol_of_atoms": 1.57, "density_g_per_cm3": 10.11, "volume_Å3_per_atom": 24.1, "magnetic_order": "none", "formation_energy_with_spin_orbit_eV_per_atom": -0.317, "band_gap_with_spin_orbit_eV": 0.0, "states_at_fermi_level_with_spin_orbit_per_eV_per_atom": 0.66, "dimensions_of_bonding": 3, "is_polar": false, "nearest_neighbours_Å": {"Ir–Zn": 2.57, "Ba–Ir": 2.96}, "neighbours": {"Ba": "8 Ir (2 at 2.96 and 6 at 3.70 Å, the nearest two 180° apart) and 6 Zn at 3.81 Å", "Ir": "3 Zn at 2.57 Å, 3 Ir at 2.58 Å and 4 Ba (1 at 2.96 and 3 at 3.70 Å)", "Zn": "6 Ir at 2.57 Å and 6 Ba at 3.81 Å [distorted icosahedron]"}, "lowest_mixture_of_other_formulas": [{"formula": "BaIr2", "space_group": "P4_332", "share_of_atoms": 0.607, "formation_energy_eV_per_atom": -0.362, "structure_is_by_analogy": true}, {"formula": "BaIrZn3", "space_group": "Imma", "share_of_atoms": 0.238, "formation_energy_eV_per_atom": -0.393, "structure_is_from": "OQMD"}, {"formula": "Ir4Zn9", "space_group": "I4/mmm", "share_of_atoms": 0.155, "formation_energy_eV_per_atom": -0.305, "structure_is_from": "our own calculations"}], "energy_above_that_mixture_meV_per_atom": 37}, "notes_on_the_results": {"notes": ["Another structure of this formula, one from Alexandria in space group R3m, lies 9 meV per atom below the crystal. That structure has a formation energy of −0.333 eV per atom and 23.6 Å³ per atom, and is listed with 4 atoms in its primitive cell. On its own mesh of k-points, that structure's gap is zero in r²SCAN.", "No lower state came from starting with parallel or opposed spins."]}, "run_times": {"relaxation_and_ground_state": ["The learned potential PET-MAD, first guess at the structure, which DFT may not use (4 atoms): 12 s on 4 vCPUs (AMD EPYC).", "r²SCAN single point, 9 runs: from 6 s (4 atoms, 108 k-points, spin-polarised) to 13 s (8 atoms, 200 k-points, spin-polarised, light settings) on 4 vCPUs (AMD EPYC), summing to 78 s.", "r²SCAN single point, 2 runs (8 atoms, 200 k-points, spin-polarised, light settings): 6 to 7 s each on 16 vCPUs (AMD EPYC).", "r²SCAN relaxation (4 atoms, 500 k-points, 6 steps): 13 s on 4 vCPUs (AMD EPYC).", "r²SCAN relaxation (4 atoms, 2,560 k-points, 4 steps): 13 s on 16 vCPUs (AMD EPYC).", "r²SCAN single point with band energies (4 atoms, 500 k-points, bands at 264 k-points): 13 s on 4 vCPUs (AMD EPYC).", "r²SCAN single point with density of states (4 atoms, 1,600 k-points): 25 s on 4 vCPUs (AMD EPYC).", "r²SCAN+SOC single point with density of states (4 atoms, 1,600 k-points): 15 s on 16 vCPUs (AMD EPYC).", "Together these used 20 vCPU-minutes."]}}